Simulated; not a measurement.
{"material": "amorphous In₄₆Sn₃₁Si₁₇Ge₆ oxide", "nominal_atomic_percent": {"Ge": 2.17, "In": 16.61, "O": 63.9, "Si": 6.14, "Sn": 11.19}, "how_its_cells_were_made": "The learned potential PET-MAD-S 1.6 cooled 6 melts of about 98 atoms (starting temperature 3300 to 3700 K) at 73 to 82 K/ps, with its pressure corrected to DFT's, to 45% of their starting temperature, and then to 300 K in a few ps. VASP, in r²SCAN+rVV10 without spin, then relaxed each glass's atoms and volume at 0 K. Springs kept the hot anions from pairing. So fast a quench leaves more disorder than a real glass has, and the composition may really crystallise or unmix.", "cell": "Number 2 of 6. One cell's values scatter about the glass's.", "atoms_in_the_cell": {"Ge": 2, "In": 16, "O": 62, "Si": 6, "Sn": 11}, "structure": {"method": "A learned potential's quench, last relaxed in r²SCAN+rVV10 by our DFT code.", "cubic_cell_side_angstrom": 10.894, "positions_angstrom": {"Ge": [[4.55, 5.2, 1.64], [7.97, 1.92, 10.25]], "In": [[0.37, 6.68, 8.01], [1.32, 5.23, 2.24], [7.02, 10.01, 9.2], [10.73, 4.2, 9.86], [10.12, 10.77, 0.45], [2.21, 4.08, 7.81], [5.65, 3.25, 3.97], [1.12, 10.07, 8.68], [10.34, 4.25, 5.35], [5.08, 2.43, 0.13], [4.62, 1.29, 8.0], [2.72, 7.27, 10.45], [2.79, 2.03, 2.33], [8.87, 1.13, 3.71], [4.18, 8.23, 3.2], [5.29, 5.04, 8.95]], "O": [[3.34, 2.57, 6.85], [9.52, 3.18, 3.6], [1.78, 9.16, 3.79], [1.04, 6.88, 0.93], [10.02, 8.29, 4.56], [3.03, 1.92, 0.25], [10.37, 4.25, 1.07], [1.64, 6.82, 6.26], [2.73, 0.65, 8.76], [10.77, 9.08, 10.09], [2.49, 0.53, 5.45], [6.78, 8.22, 7.85], [7.65, 8.87, 5.27], [8.76, 10.27, 8.0], [1.91, 0.2, 2.05], [8.19, 0.2, 10.71], [9.45, 7.47, 7.44], [0.0, 0.25, 3.85], [1.97, 8.15, 8.49], [6.84, 1.5, 4.11], [0.43, 9.55, 6.61], [6.24, 3.83, 5.83], [5.16, 9.8, 4.37], [5.15, 0.33, 10.27], [4.99, 1.77, 2.22], [1.64, 5.62, 9.39], [3.58, 2.66, 4.24], [0.77, 0.63, 10.3], [7.25, 5.14, 7.84], [4.72, 4.53, 0.06], [1.07, 2.64, 5.44], [5.8, 4.91, 2.78], [6.84, 6.02, 10.23], [9.25, 0.45, 5.72], [9.71, 1.61, 1.64], [7.24, 1.47, 8.65], [3.84, 5.19, 7.26], [5.83, 8.9, 10.64], [9.43, 2.55, 9.49], [7.9, 10.3, 2.76], [7.1, 2.82, 0.49], [0.13, 1.11, 7.66], [9.8, 6.13, 9.71], [2.74, 6.77, 3.45], [5.63, 10.55, 7.43], [3.12, 4.31, 2.07], [0.2, 4.63, 7.37], [4.47, 6.95, 1.26], [4.35, 6.98, 9.11], [4.68, 9.93, 1.81], [4.39, 7.85, 5.85], [10.64, 9.41, 1.96], [6.48, 7.89, 2.7], [8.73, 3.1, 6.59], [4.94, 2.99, 9.0], [0.25, 5.68, 3.95], [8.55, 5.35, 5.51], [3.13, 9.31, 10.7], [0.99, 3.03, 2.62], [8.26, 8.21, 10.34], [8.8, 7.21, 1.78], [1.47, 2.97, 9.4]], "Si": [[10.34, 3.02, 2.17], [7.63, 4.38, 6.38], [0.91, 10.18, 2.87], [2.67, 2.15, 5.46], [4.57, 9.89, 0.15], [2.03, 1.56, 9.94]], "Sn": [[5.94, 0.12, 2.97], [10.14, 7.58, 0.31], [0.53, 0.54, 5.78], [6.74, 7.41, 0.75], [8.0, 6.84, 8.74], [1.1, 7.42, 4.47], [9.33, 9.18, 6.4], [8.36, 8.4, 3.37], [9.03, 1.42, 7.63], [3.37, 7.11, 7.35], [5.88, 9.07, 6.18]]}}, "density": {"method": "The volume that VASP's r²SCAN+rVV10 gave after the learned potential's quench.", "known_error": "It was 4% from the measured density (root mean square) in 45 oxide glasses and dense films.", "g_per_cm3": 5.71}, "thermal_conductivity": {"method": "Calculated by the harmonic theory of Allen and Feldman, in r²SCAN+rVV10 without spin, by our plane-wave PAW DFT code. That relaxed the cell's atoms again at its volume, to 0.003 eV/Å, and found its force constants by perturbation theory, at 500 eV and Γ. They were interpolated to 4×4×4 wavevectors, with the long-ranged forces of the Born charges. A mode's diffusivity sums its couplings to the others by the heat flux, and we gave that sum's delta function a Gaussian's standard deviation of 1.2 meV, which is four spacings of the lower half of the modes. The modes have Bose–Einstein statistics, and the structure is frozen at every temperature. Anharmonicity, the long free paths of sound waves, any electrons' heat and a film's interfaces are left out.", "known_error": "It usually reads low, and it failed its check on films. For about 55 bulk oxide glasses at room temperature, it gave a median 0.8 of the measured value, and 0.65 to 1.1 for eight in ten. About a quarter of those were measured as diffusivities, which we multiplied by our own heat capacities. For 19 oxide and nitride films the median was 0.8 too, but that range was 0.5 to 1.6, and it predicted the changes between one laboratory's films no better than assuming none. In–Zn and In–Ga–Zn oxides read 0.45 to 0.75, and no oxide of Hf or Zr could be checked. Other temperatures are nearly unchecked, and the cold values can be much lower still, as Si₃N₄'s was at 100 K.", "at_300_k_w_per_m_k": 0.62, "along_x_y_and_z_at_300_k_w_per_m_k": [0.607, 0.609, 0.643], "by_temperature_w_per_m_k": {"100 K": 0.365, "150 K": 0.47, "200 K": 0.54, "250 K": 0.587, "300 K": 0.62, "400 K": 0.66, "500 K": 0.682, "600 K": 0.696}}, "dielectric_response": {"method": "Perturbation theory in r²SCAN+rVV10 by our DFT code, on a shifted 2×2×2 mesh, with the ions' part from the harmonic modes at Γ. One soft mode can dominate that part in a cell.", "known_error": "These weren't themselves checked against measurements. In 356 oxide cells both constants were a median 2% above those of a method in VASP, whose static constant erred by about 25% against measured oxides. That one was 1.6 to 1.8 times too high for five of nine films with much La or Zr, and only 0.4 to 0.6 of the four highest measured constants, those of Nb₂O₅, SrTa₂O₆, LaLuO₃ and a bismuth borate.", "electronic_dielectric_constant": 3.78, "static_dielectric_constant": 12.2, "mean_born_charges_e": {"Ge": 3.09, "In": 3.33, "O": -1.96, "Si": 3.25, "Sn": 3.86}}, "run_times": ["r²SCAN+rVV10 relaxation, perturbation theory with a field and Allen–Feldman sums in our DFT code (97 atoms): 682 s on 16 vCPUs (AMD EPYC)."]}